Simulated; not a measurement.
{"formula": "YSbTe", "space_group": "I4/mmm", "property": "plasma frequency and Fermi velocity", "method": {"name": "r²SCAN+rVV10", "program": "The DFT code and BoltzTraP2 26.3.1", "known_error": "In our tests on 28 metals, its plasma frequencies missed the measured ones by 13% in the median and were mostly too high, most of all in the magnets Fe and FeSn, at 1.7 and 2.6 times the measured."}, "caution": "Some of these results are doubtful; see the notes after them.", "structure": {"cell": {"a": 4.248, "c": 18.658}, "sites": [["Y", "4e", 0, 0, 0.1393], ["Sb", "4c", 0, 0.5, 0], ["Te", "4e", 0, 0, 0.3113]], "relaxed_in": "r²SCAN+rVV10", "starting_structure": "a calculated one from the Alexandria database"}, "values": {"plasma_frequency_eV": null, "rms_fermi_velocity_1e5_m_per_s": null, "resistivity_times_mean_free_path_1e-16_ohm_m2": null}, "ground_state": {"method": "r²SCAN+rVV10", "program": "dft", "energy_above_hull_meV_per_atom": 24, "magnetic_order": "none"}, "notes_on_the_results": {"notes": ["The sums over the Fermi surface are at 300 K, without spin–orbit coupling. The plasma frequency is Drude's, unscreened. All electrons are taken to have one mean free path λ, which isn't calculated. Correlations that make electrons heavier are left out. The figures below failed a check, so they are only a guide, and aren't given as values.", "The plasma frequency is 4.69 eV in the ab plane and 0.81 along c, with a root mean square of 3.86. The root-mean-square velocity is 10.1 × 10⁵ m/s. On their own k-mesh, these sums have 0.16 states per eV and atom at the Fermi level.", "The resistivity times λ is 27.6 × 10⁻¹⁶ Ω m² in the ab plane and 314 along c, with a harmonic mean of 39.7.", "These figures aren't settled: between the two densest k-meshes that were used, the lowest, the middle and the highest plasma frequency differ by 0.01, 0.42 and 0.42 eV, and their root mean square by 9%.", "These figures fail our check of the slopes at some points, where the interpolated ones are about 7% too shallow.", "The remaining notes are on the crystal's structure and ground state.", "The crystal lies 24 meV per atom above another structure of this formula, one built by analogy with a form of LaSbTe, in space group Pnma."]}, "run_times": {"this_property": ["r²SCAN+rVV10 single point with band energies (6 atoms, 243 k-points, bands at 60 k-points): 11 s on 4 vCPUs (Intel Xeon).", "r²SCAN+rVV10 single point with band energies, 18 runs (6 atoms, 243 k-points): from 5 s (bands at 157 k-points) to 87 s (bands at 2,737 k-points) on 16 vCPUs, summing to 7.2 min.", "BoltzTraP2, band interpolation and Boltzmann transport, 5 runs (6 atoms, 4 bands): from 5 s (60 irreducible k-points) to 37 s (2,044 irreducible k-points) on 4 vCPUs (AMD EPYC), summing to 64 s.", "BoltzTraP2, band interpolation and Boltzmann transport, 2 runs (6 atoms, 4 bands): 3.2 min (5,808 irreducible k-points) and 25 min (16,422 irreducible k-points) on 32 vCPUs.", "Together these used 17 vCPU-hours."]}}